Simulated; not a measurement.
{"formula": "CuP3O9", "space_group": "P2_12_12_1", "property": "refractive index and optical absorption", "method": {"name": "r²SCAN by independent particles, moved to HSE06's gap, without excitons, local fields, phonons or spin–orbit coupling", "program": "dft", "known_error": "We have no test on magnets, and in our tests on 54 other crystals with direct gaps over 1.2 eV, it missed the refractive index measured below the gap by 3% on average."}, "notes": ["The onsets share the error of HSE06's gap. In our tests on nine magnetic oxides of copper, HSE06's gap was always wider than the measured one, by 1.4 eV on average.", "The remaining notes are on the crystal's structure and ground state.", "r²SCAN can choose the wrong magnetic order, or give one to a crystal that really has none."], "caution": "Some of these results are doubtful; see the notes after them.", "structure": {"cell": {"a": 8.318, "b": 8.291, "c": 8.839}, "sites": [["Cu", "4a", 0.1524, 0.1258, 0.1149], ["P", "4a", 0.021, 0.3155, 0.8328], ["P", "4a", 0.187, 0.469, 0.306], ["P", "4a", 0.2003, 0.8201, 0.9212], ["O", "4a", 0.0415, 0.7662, 0.8319], ["O", "4a", 0.0786, 0.6041, 0.3499], ["O", "4a", 0.1161, 0.8824, 0.5776], ["O", "4a", 0.1118, 0.1777, 0.8996], ["O", "4a", 0.1394, 0.4556, 0.7824], ["O", "4a", 0.1516, 0.3659, 0.1702], ["O", "4a", 0.1552, 0.8885, 0.0716], ["O", "4a", 0.1919, 0.0788, 0.324], ["O", "4a", 0.219, 0.3526, 0.4492]], "relaxed_in": "r²SCAN", "starting_structure": "a calculated one from the Materials Project"}, "values": {"refractive_index_at_long_wavelengths": 1.89, "electronic_permittivity": 3.56, "refractive_index_at_589_nm": 2.11, "refractive_index_at_589_nm_by_polarisation": {"along a": 2.1, "along b": 2.1, "along c": 2.13}, "birefringence_at_long_wavelengths": 0.008, "birefringence_at_589_nm": 0.028, "abbe_number": null, "onset_of_direct_absorption_at_1_per_μm_eV": 2.32, "onset_above_band_gap_eV": 0.01, "onset_of_direct_absorption_at_10_per_μm_eV": 2.52, "direct_absorption_at_589_nm_per_μm": 0, "efficiency_of_an_ideal_solar_cell_0.5_μm_thick_by_direct_absorption_percent": 15.8}, "ground_state": {"method": "r²SCAN", "program": "dft", "energy_above_hull_meV_per_atom": 31, "magnetic_order": "ferromagnetic", "kind_of_order_is_decided_in_this_method": false}, "notes_on_the_results": {"notes": ["Every transition is moved up by 1.25 eV, which makes the least direct gap 2.31 eV, as in HSE06. That is also its band gap.", "The transition across r²SCAN's least direct gap, at Γ, is weak: its Kane energy 2|p|²/m is 0.04 eV, as a mean over polarisations (0.00 along a, 0.00 along b and 0.12 along c). No transition at that point up to 3.0 eV higher has a mean Kane energy of 1 eV.", "Some polarisation reaches 1 per μm at 2.31 eV, and at 2.40 eV all of them do, a spread of 0.09 eV. By axis, it is first reached at 2.39 eV along a, 2.40 eV along b and 2.31 eV along c.", "Up to 9 eV, the mean ε₂, smoothed by 0.1 eV, has peaks of 3.3 at 2.9 eV and 0.55 at 7.1 eV.", "The mean index rises by 0.1279 from 656 to 486 nm, for an Abbe number of 8.7, which doesn't count, since the crystal absorbs at or near those wavelengths.", "Sunlight (AM1.5G) offers 8.8 mA/cm² above the band gap of 2.31 eV, of which a film 500 nm thick on a mirror, with no reflection at its front, absorbs 8.5. With only the radiative loss of a perfect absorber with that gap, a film's efficiency would be 15.8%. That is as uncertain as the absorption near the edge.", "The shift exceeds the gap that it corrects, so the strength of the absorption near the edge is uncertain. Where that absorption is strong, the index is uncertain too, even at long wavelengths. In a magnet one shift for all transitions is crude, and those within an ion's own shell, which colour many such crystals, are missing.", "The remaining notes are on the crystal's structure and ground state.", "The magnetic order is undecided, since the lowest states are too close to rank with confidence.", "The gap depends on the order: in r²SCAN and on the same k-points, another state, with opposed spins and no net moment, has a gap that is 0.10 eV wider.", "Without a U, the gap in r²SCAN of a compound with moments on an open d shell can be several times too narrow."]}, "run_times": {"this_property": ["HSE06 single point with band energies (52 atoms, 3×3×3 k-mesh, bands at 7 k-points, spin-polarised): 3.0 min on 32 vCPUs (Intel Xeon).", "r²SCAN single point with independent-particle optics (52 atoms, 90 k-points, 319 bands, k·p interpolation between the k-points, spin-polarised): 5.3 min on 16 vCPUs (Intel Xeon).", "r²SCAN single point with independent-particle optics (52 atoms, 90 k-points, 1 k-point for the optics, 64 empty bands, spin-polarised): 3.2 min on 16 vCPUs (AMD EPYC).", "Together these used 3.9 vCPU-hours."]}}